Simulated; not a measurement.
{"molecule": "CHFBr2", "what": "The cross section and rate for the ionisation of dibromofluoromethane by electrons, with its polarisability, in the gas", "formula": "CHBr2F", "about": "Each species is calculated as one molecule in vacuum, in its lowest form found. Molecules are chosen to fill series, and some have never been made.", "series": ["The ions of CFBr2X, in the gas", "The ions of CHBr2X, in the gas", "The ions of CHFX2, in the gas", "The ions of CHFBrₙ, in the gas"], "method": {"structure": "The lowest form found of the neutral, a singlet, from starts that the learned potential OrbMol-v2 proposed. It was relaxed in ωB97X-D3(BJ), in PySCF.", "cross_section": "The binary-encounter-Bethe (BEB) model of Kim and Rudd (Phys. Rev. A 50, 3954), a formula with no fitted constant, on the binding and kinetic energies of Hartree–Fock orbitals from PySCF 2.15.1. Those are in def2-TZVP. The level with the largest share (94%) of the orbital that ωB97X-D3(BJ)'s ion lacks is moved to ωB97M-V's vertical ionisation energy, as is any that lies above that, and the others keep Hartree–Fock's energies, which are often too deep. The rates depend strongly on those levels, so they're rougher than the peak. It's the total over all the ions that a collision gives, but leaves out excitation followed by autoionisation. Orbitals of like energies are listed together. Atoms beyond Ne have that basis uncontracted, and SBKJC core potentials, after Huo and Kim (Chem. Phys. Lett. 319, 576). Ionisation from those cores is left out.", "on_G₀W₀'s_levels": "The same sum, on ωB97X-D3(BJ)'s orbitals in that basis, with their binding energies from PySCF's G₀W₀ (density-fitted, by analytic continuation), and with no level moved. Each estimates a band of the photoelectron spectrum, without spin–orbit coupling, though beyond about 20 eV a real band often breaks up into satellites. Levels that DFT puts deeper than 40 eV only keep DFT's energies, and are marked so. A level's make-up is Löwdin's, in the free atoms' orbitals.", "dipole_and_polarisability": "ωB97M-V without its VV10 term, in PySCF, with all electrons in x2c-TZVPPall and diffuse functions. The polarisability is the electronic part alone, from the dipole in small static fields."}, "checks_against_measurements": ["On 13 measured peak cross sections of main-group molecules (etchants, CO2 and halides of Si, Ga, Ge and Sn), BEB on Hartree–Fock's levels is off by a mean of 1.54 Å² (20.6%), and it misses the limits that were set beforehand (20% in values, 50% in their differences, and 85% of those with the right sign). Its mean signed error is -9.8%, and its largest is 3.71 Å². Its differences between related molecules are 38% off, and 10 of the 11 that are clearly not zero have the right sign. On those 13, BEB on G₀W₀'s levels is off by 22.7%, and misses the limits too. On 7 more (alcohols, oxides of nitrogen and C2H2), which are too few to judge, the two are off by 12.5% and 20.6%, or 16.1% and 19.5% with a rough value for SiMe4.", "The rates, and the cross sections away from the peak, aren't checked.", "On 240 measured photoelectron bands up to 20 eV, of 50 small closed-shell molecules with no metal (matched in order), G₀W₀ is off by a mean of 0.24 eV (1.6%) and at most 1.0 eV, which passes the limit of 3% that was set beforehand. On 58 measured first bands of closed shells, many with heavy atoms, G₀W₀ is off by a mean of 0.15 eV (1.3%) and at most 0.5 eV, which passes the limit of 3% that was set beforehand. Radicals' aren't checked.", "On 16 measured polarisabilities (of hydrides, halides, three metallocenes and OsO4), ωB97M-V is off by a mean of 0.31 Å³ (3.6%), which passes the limit of 6% that was set beforehand, as do its trends. Its mean signed error is -2.2%, and its largest is 0.93 Å³. Its differences between related molecules are 11% off, and 23 of the 23 that are clearly not zero have the right sign."], "vertical_ionisation_energy_eV": {"ωB97M-V": 10.7, "PBE0-D3(BJ)": 10.47, "r²SCAN-D4": 10.36, "B2GP-PLYP-D3(BJ)": 10.63, "CCSD(T)": 10.78}, "Hartree–Fock_orbitals_[binding_eV,kinetic_eV,electrons]": [[11.2, 20.2, 2, "moved to the ionisation energy"], [11.8, 20.3, 4], [12.4, 20.7, 2], [14.3, 35.8, 2], [15.6, 42.8, 2], [19.3, 62.1, 2], [19.9, 73.0, 2], [21.0, 61.6, 2], [24.7, 48.0, 2], [28.7, 14.9, 2], [30.9, 24.3, 2], [45.2, 99.6, 2], [311.5, 436.4, 2], [716.7, 1013.4, 2]], "BEB_cross_section_Å²": {"12 eV": 0.227, "15 eV": 1.61, "20 eV": 3.91, "30 eV": 7.08, "50 eV": 9.7, "70 eV": 10.2, "100 eV": 9.93, "200 eV": 7.86, "500 eV": 4.62, "1000 eV": 2.8}, "its_peak": {"eV": 73, "Å²": 10.2}, "BEB_rate_coefficient_for_Maxwellian_electrons_m³_per_s": {"kT = 2 eV": {"value": 2.2e-16, "with_the_methods'_highest_and_lowest_ionisation_energies": [2.1e-16, 2.4e-16]}, "kT = 3 eV": {"value": 2e-15, "with_the_methods'_highest_and_lowest_ionisation_energies": [2e-15, 2.1e-15]}, "kT = 5 eV": {"value": 1.4e-14, "with_the_methods'_highest_and_lowest_ionisation_energies": [1.4e-14, 1.4e-14]}, "kT = 10 eV": {"value": 7.2e-14, "with_the_methods'_highest_and_lowest_ionisation_energies": [7.1e-14, 7.3e-14]}}, "on_G₀W₀'s_levels": {"G₀W₀_levels_[binding_eV,kinetic_eV,electrons,make-up]": [[10.8, 20.5, 2, "100% Br 4p"], [11.3, 21.4, 4, "94% Br 4p"], [11.9, 22.4, 2, "93% Br 4p"], [13.5, 47.2, 2, "49% Br 4p, 33% F 2p"], [14.3, 57.4, 2, "49% F 2p, 27% Br 4p"], [17.4, 54.4, 2, "45% F 2p, 22% Br 4p"], [17.5, 61.1, 2, "61% F 2p"], [18.9, 57.5, 2, "48% F 2p, 31% C 2p"], [22.1, 49.3, 2, "25% Br 4s, 24% F 2p"], [25.2, 15.0, 2, "82% Br 4s"], [26.8, 23.8, 2, "59% Br 4s, 20% C 2s"], [38.9, 98.7, 2, "77% F 2s"], [285.0, 435.9, 2, "100% C 1s", "DFT's"], [674.9, 1012.8, 2, "100% F 1s", "DFT's"]], "BEB_cross_section_Å²": {"12 eV": 0.346, "15 eV": 1.91, "20 eV": 4.41, "30 eV": 7.89, "50 eV": 10.7, "70 eV": 11.2, "100 eV": 10.9, "200 eV": 8.57, "500 eV": 5.02, "1000 eV": 3.04}, "its_peak": {"eV": 72, "Å²": 11.2}, "BEB_rate_coefficient_for_Maxwellian_electrons_m³_per_s": {"kT = 2 eV": 2.6e-16, "kT = 3 eV": 2.3e-15, "kT = 5 eV": 1.6e-14, "kT = 10 eV": 8e-14}, "agreement": "Its first level, at 10.79 eV, is within 1% of ωB97M-V's vertical ionisation energy without its spin–orbit shift. Its peak is 10% above that on Hartree–Fock's levels, and its rate at kT = 3 eV is 17% above theirs."}, "in_ωB97M-V": {"dipole_moment_D": 1.14, "mean_polarisability_Å³": 8.71}, "atoms_in_ωB97X-D3(BJ)_Å": "C 0.000 0.000 0.000; H -0.547 -0.935 -0.073; F -0.858 1.037 -0.091; Br 0.885 0.043 1.702; Br 1.257 0.073 -1.449", "run_times": ["ωB97X-D3(BJ) relaxations of a neutral species, with its vibrations, and its single points in four functionals and with spin–orbit coupling, and its ions at that structure, its Hartree–Fock orbitals and its dipole in small fields, in PySCF (5 atoms): 389 s on 4 vCPUs (AMD EPYC).", "ωB97X-D3(BJ) single points of a neutral and its cation, with the neutral's Hartree–Fock orbitals and G0W0 levels, in PySCF (5 atoms): 51 s on 4 vCPUs (AMD EPYC)."]}